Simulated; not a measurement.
{"formula": "C8H8Cl2O4S", "space_group": "P-1", "property": "relaxed structure and formation energy", "method": {"name": "r²SCAN+rVV10", "program": "dft", "known_error": "On molecular and organic crystals with hydrogen in our tests, none with a Hubbard U, it put 14 formation energies 0.1 eV per atom below their measured enthalpies, and made volumes 5% too small, on average. Its competing phases and elements may have used any of our builds. Put on one zero, their energies agreed within 0.13 meV per atom in nine of ten, but about one magnetic run in fifty ended in another state."}, "notes": ["The hull is built from a list of measured and predicted phases of these elements, in the same method. Most of those were relaxed by a learned potential and then loosely by DFT, which in a few left the potential's cell as it was.", "The formation energy leaves out zero-point energy, which matters with so much hydrogen.", "The cohesive energy is relative to free atoms, and not to free molecules.", "An organic compound can lie far above the hull and still keep, since its bonds change only over high barriers.", "The groups are judged by their atoms' distances, and leave out bonds to metals.", "A label such as C1 counts that element's sites, in the structure's order.", "The formation energy is relative to graphite, H₂ molecules, O₂ molecules, orthorhombic S₈ and Cl₂ molecules.", "Our list of phases has no other structure of this formula, so none was compared.", "In a crystal of molecules, the gap in r²SCAN+rVV10 was typically 35 to 45% narrower than by G₀W₀ in our tests."], "values": {"formation_energy_eV_per_atom": -0.359, "energy_above_hull_meV_per_atom": 295, "cohesive_energy_eV_per_atom": 4.6, "band_gap_eV": 3.26, "gap_is_direct": false, "least_direct_gap_eV": 3.29, "density_g_per_cm3": 1.8, "volume_Å3_per_atom": 10.9, "magnetic_order": "none", "covalent_groups_of_non_metals_per_formula_unit": {"C8H8Cl2O4S": 1}, "dimensions_of_bonding": 0, "is_polar": false, "nearest_neighbours_Å": {"H–O": 1.01, "C–H": 1.09, "C–O": 1.19, "C–C": 1.51, "C–Cl": 1.75, "C–S": 1.81}, "neighbours": {"C1": "2 O at 1.23 and 1.31 Å (124° apart) and 1 C at 1.51 Å", "C2 and C5": "1 H at 1.09 to 1.10 Å and 3 C at 1.51 to 1.56 Å", "C3": "1 H at 1.09 Å, 2 C at 1.55 and 1.56 Å (C–C–C 90°) and 1 S at 1.81 Å", "C4": "1 H at 1.09 Å, 1 O at 1.40 Å, 1 C at 1.54 Å (O–C–C 108°) and 1 S at 1.84 Å", "C6": "2 C at 1.55 Å (87° apart) and 2 Cl at 1.75 and 1.80 Å", "C7": "1 O at 1.19 Å and 2 C at 1.53 and 1.55 Å", "C8": "3 H (2 at 1.09 and 1 at 1.10 Å) and 1 O at 1.42 Å", "H1, H2, H4, H5, H6, H7 and H8": "1 C at 1.09 to 1.10 Å", "H3": "1 O at 1.01 Å, facing 1 O at 1.61 Å (O–H···O 179°)", "O1": "1 H at 1.01 Å and 1 C at 1.31 Å", "O2 and O4": "1 C at 1.19 to 1.23 Å", "O3": "2 C at 1.40 and 1.42 Å (112° apart)", "S": "2 C at 1.81 and 1.84 Å (91° apart)", "Cl1 and Cl2": "1 C at 1.75 to 1.80 Å"}, "lowest_mixture_of_other_formulas": [{"formula": "(H3O)Cl", "space_group": "R3m", "share_of_atoms": 0.326, "formation_energy_eV_per_atom": -0.969, "structure_is_from": "the Materials Project"}, {"formula": "C", "share_of_atoms": 0.326}, {"formula": "(H3O)Cl·2H2O", "space_group": "Cc", "share_of_atoms": 0.239, "formation_energy_eV_per_atom": -1.036, "structure_is_from": "the Materials Project"}, {"formula": "CO2", "space_group": "Pa-3", "share_of_atoms": 0.065, "formation_energy_eV_per_atom": -1.384, "structure_is_from": "the Materials Project"}, {"formula": "S", "share_of_atoms": 0.043}], "energy_above_that_mixture_meV_per_atom": 295}, "measured": ["Measured at an unlisted temperature: a = 7.614 Å, b = 7.805 Å, c = 9.797 Å, α = 81.36°, β = 86.36° and γ = 72.67° (Journal of the American Chemical Society, 2010; COD 4101933). The relaxed volume is 8.7% smaller. In the measured cell, the relaxed fractional coordinates put every atom but H within 0.25 Å of its measured place, and every H within 0.46 Å. A measured place of H is often rough, above all where it was found with X-rays, which hardly see H and put it too near the atom that it is bonded to.", "Measured: volume 11.94 Å³/atom (296 K, diffraction)."], "structure": {"cell": {"a": 7.386, "b": 7.548, "c": 9.466, "alpha": 84.02, "beta": 85.15, "gamma": 73.16}, "sites": [["C", "2i", 0.0345, 0.3018, 0.1442], ["C", "2i", 0.0411, 0.1411, 0.2548], ["C", "2i", 0.1053, 0.7931, 0.2268], ["C", "2i", 0.1541, 0.8972, 0.7271], ["C", "2i", 0.1882, 0.9616, 0.2184], ["C", "2i", 0.2778, 0.6716, 0.3077], ["C", "2i", 0.3165, 0.8554, 0.3369], ["C", "2i", 0.4123, 0.8976, 0.8558], ["H", "2i", 0.0679, 0.1838, 0.3565], ["H", "2i", 0.0825, 0.745, 0.1275], ["H", "2i", 0.0991, 0.4441, 0.8997], ["H", "2i", 0.2512, 0.8138, 0.6494], ["H", "2i", 0.2678, 0.9785, 0.1179], ["H", "2i", 0.3941, 0.0472, 0.8517], ["H", "2i", 0.4812, 0.8271, 0.9515], ["H", "2i", 0.4992, 0.842, 0.7621], ["O", "2i", 0.0833, 0.5425, 0.8175], ["O", "2i", 0.1288, 0.286, 0.0305], ["O", "2i", 0.2318, 0.8637, 0.8609], ["O", "2i", 0.3958, 0.8979, 0.4265], ["S", "2i", 0.1056, 0.1412, 0.6559], ["Cl", "2i", 0.2485, 0.5122, 0.4502], ["Cl", "2i", 0.4629, 0.5621, 0.1828]], "relaxed_in": "r²SCAN+rVV10", "before_relaxation": {"source": "a measured one from the Crystallography Open Database", "space_group": "P-1", "cell": {"a": 7.614, "b": 7.805, "c": 9.797, "alpha": 81.36, "beta": 86.36, "gamma": 72.67}, "sites": [["C", "2i", 0.024, 0.2966, 0.1424], ["C", "2i", 0.0316, 0.1359, 0.2526], ["C", "2i", 0.0972, 0.798, 0.2353], ["C", "2i", 0.156, 0.9027, 0.7307], ["C", "2i", 0.1755, 0.9621, 0.222], ["C", "2i", 0.2677, 0.6785, 0.3175], ["C", "2i", 0.3049, 0.8557, 0.3398], ["C", "2i", 0.4105, 0.8934, 0.8608], ["H", "2i", 0.0611, 0.1655, 0.3406], ["H", "2i", 0.0787, 0.7589, 0.1482], ["H", "2i", 0.095, 0.473, 0.893], ["H", "2i", 0.2376, 0.8245, 0.669], ["H", "2i", 0.2415, 0.9784, 0.1342], ["H", "2i", 0.403, 0.0163, 0.8234], ["H", "2i", 0.4555, 0.8684, 0.9532], ["H", "2i", 0.4929, 0.8124, 0.8046], ["O", "2i", 0.0938, 0.5532, 0.8257], ["O", "2i", 0.1171, 0.2867, 0.0371], ["O", "2i", 0.2319, 0.8682, 0.8626], ["O", "2i", 0.3842, 0.8953, 0.4244], ["S", "2i", 0.1047, 0.1401, 0.6545], ["Cl", "2i", 0.2427, 0.5241, 0.4608], ["Cl", "2i", 0.444, 0.5704, 0.2033]]}}, "notes_on_the_results": {"notes": ["DFT reaches this structure both by itself and after a learned potential has taken the relaxation's first steps. No distortion of lower symmetry was looked for, except any that an order of spins or orbitals brings, so the crystal may be unstable against one.", "Its volume ends 9% smaller than in the measured structure from which it began. The calculation leaves out thermal and zero-point expansion.", "The strongest bonds, judged by their lengths, form separate C₈H₈O₄SCl₂ groups, and the shortest contact between those is H–O at 1.61 Å. Between atoms other than H it is O–O at 2.62 Å.", "No moments survive from a start with parallel spins.", "The band gap is indirect, from a point near k = (0.24, −0.14, 0.5) to the zone-boundary point k = (0, 0.5, 0). The least direct gap lies at a point near k = (−0.06, 0.14, 0.3). Here k is in the reciprocal axes of the conventional cell."]}, "run_times": {"relaxation_and_ground_state": ["The learned potential PET-MAD, first guess at the structure, which DFT may not use (46 atoms): 26 s on 4 vCPUs (AMD EPYC).", "r²SCAN+rVV10 single point, 2 runs (46 atoms, 18 k-points, spin-polarised): 15 to 19 s each on 16 vCPUs (Intel Xeon).", "r²SCAN+rVV10 relaxation, 5 runs (46 atoms): from 14 s (3×3×3 k-mesh, 2 steps) to 46 s (18 k-points, 15 steps) on 16 vCPUs (Intel Xeon), summing to 2.3 min.", "r²SCAN+rVV10 single point with band energies, 3 runs (46 atoms, 3×3×3 k-mesh): from 6 s (bands at 15 k-points) to 31 s (bands at 77 k-points) on 16 vCPUs, summing to 62 s.", "Together these used 64 vCPU-minutes."]}}